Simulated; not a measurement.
{"material": "amorphous Ge₀.₇Zr₀.₃O₂ on monolayer WS₂", "family": "amorphous insulators on monolayer channels", "design": {"channel": "WS2", "host": "Ge", "guest": "Zr", "share": 0.3, "nitrogen": 0}, "what": "one periodic stack of amorphous Ge₀.₇Zr₀.₃O₂ and monolayer WS₂, with two interfaces", "formula": "W12Zr12Ge28H8O84S24", "method": "A stack is periodic, with one perfect trigonal prismatic sheet of 12 formula units between the two faces of a film of the insulator. The film was melted and quenched alone by the learned potential PET-MAD, with every mass set to 25 u, and four hydrogens on each face, which extra anions balance (two H₂O in an oxide). Restraints kept it within 21 Å, the anions apart, and each hydrogen on an anion near its face. That potential, with D3's dispersion, laid the sheet on the film and set the stack's height. Then r²SCAN+rVV10 relaxed its atoms for up to about eight steps at Γ, and r²SCAN at one other k-point lined up the sheet and the film's middle by the potentials at their atoms. The insulator's edges are medians over 6 cells of the glass alone, which PET-MAD quenched and r²SCAN relaxed. They are from PBE0 with 1/ε∞ of exact exchange, in one snapshot of PET-MAD's zero-point and 300 K vibrations. The sheet is cut from the 2H crystal, as r²SCAN+rVV10 relaxes that. Its edges are the free sheet's in HSE06, each moved as spin–orbit coupling moves r²SCAN's. The code is our DFT code, but for the crystal, the spin–orbit shifts and the glass's ε∞, which are VASP's.", "check_against_measurements": {"summary": "This method failed its check, against 20 barriers for holes by photoemission on MoS₂ and WS₂ of one or more layers. A change of insulator was 1.31 eV off (root mean square), where 0.5 was allowed and predicting no change gives 1.28. The values were 1.0 eV off, and the worst, one each of TiO₂ and ZnO, 2.5 eV. Three changes of channel on silica were 0.95 eV off, against 0.57. Six conduction edges by internal photoemission were from 0.4 eV too low to 1.4 eV too high. These figures are from before hydrogen was tethered to the anions in the melt. The channel's gap, which the barrier for electrons subtracts, is unchecked, as are the density, the permittivity and the bonds.", "properties": {}}, "caveats": ["The barriers rest on the dipoles of the film's faces, which the potential and the assumed amount of hydrogen set, and the standard errors leave that out. The potential feels no long-range field, and nothing keeps a film unpolarised. So a stack's barriers are for the film's middle, between faces whose own can differ by 2 eV. An insulator that is grown on a sheet may meet it quite differently, and its screening of the sheet's gap isn't included.", "A stack has a gap if r²SCAN gives it over 0.3 eV at its one k-point. The others are averaged in, and the mean is unsound if they are the majority.", "By our own rule, a cell is partly crystallised if its cations' strongest Bragg peak is over half a perfect crystal's. Glassy ones have 0.15 to 0.4 of it, and some lie between.", "The hybrid's gaps of these glasses can miss those of real films by about 2 eV either way. Silica's is 9.9 eV against a measured 8.9 (Afanas'ev and Stesmans, 2000).", "The quick quench leaves defects in some films, such as molecules of water, or silicon with under four anions."], "this_stack": {"electron_barrier_ev": 0.864, "hole_barrier_ev": 3.388, "r2scan_gap_at_one_k_point_ev": 2.341}, "mean_of_all_stacks": {"electron_barrier_ev": 0.662, "hole_barrier_ev": 3.59, "percent_with_a_gap": 100.0}, "partly_crystallised": false, "strongest_bragg_peak_of_the_cations": 0.277, "closest_pair_across_without_hydrogen": {"atoms": "S–O", "angstrom": 2.84}, "hydrogens_on_no_anion": 0, "quench_ps": 15.0, "structure_from_learned_potential": {"lattice_angstrom": [[10.97, 0.0, 0.0], [-5.485, 9.5, 0.0], [0.0, 0.0, 27.1]], "sites_fractional": [["W", 0.154, 0.6638, 0.0616], ["S", 0.8207, 0.3323, 0.0056], ["S", 0.8205, 0.3306, 0.12], ["W", 0.3206, 0.9967, 0.0611], ["S", 0.9868, 0.6623, 0.0039], ["S", 0.9884, 0.6659, 0.1192], ["W", 0.1534, 0.1634, 0.0613], ["S", 0.8195, 0.831, 0.0036], ["S", 0.8212, 0.831, 0.1188], ["W", 0.3207, 0.4972, 0.0613], ["S", 0.9868, 0.1644, 0.0041], ["S", 0.9875, 0.1635, 0.1193], ["W", 0.4874, 0.8303, 0.062], ["S", 0.1532, 0.4967, 0.0042], ["S", 0.1546, 0.4977, 0.1192], ["W", 0.4869, 0.3302, 0.0619], ["S", 0.1539, 0.9972, 0.0032], ["S", 0.1522, 0.9949, 0.1174], ["W", 0.6535, 0.6639, 0.0616], ["S", 0.3208, 0.3299, 0.0041], ["S", 0.3195, 0.3304, 0.1188], ["W", 0.82, 0.9972, 0.0616], ["S", 0.487, 0.664, 0.0039], ["S", 0.4866, 0.6631, 0.1194], ["W", 0.6533, 0.1638, 0.0622], ["S", 0.3215, 0.8299, 0.0041], ["S", 0.3201, 0.8311, 0.1192], ["W", 0.8205, 0.4981, 0.0625], ["S", 0.4881, 0.1642, 0.0041], ["S", 0.4854, 0.163, 0.1193], ["W", 0.986, 0.8294, 0.0606], ["S", 0.6539, 0.4969, 0.0044], ["S", 0.6527, 0.4973, 0.1197], ["W", 0.9873, 0.3307, 0.0622], ["S", 0.6533, 0.9975, 0.0045], ["S", 0.6542, 0.9977, 0.1197], ["O", 0.7393, 0.2717, 0.2623], ["O", 0.164, 0.8218, 0.4875], ["O", 0.958, 0.5986, 0.564], ["Ge", 0.1548, 0.7454, 0.6764], ["O", 0.4367, 0.279, 0.6022], ["Ge", 0.0348, 0.2792, 0.7849], ["O", 0.4459, 0.6569, 0.8366], ["O", 0.4947, 0.0422, 0.6369], ["O", 0.1441, 0.86, 0.2826], ["Ge", 0.1883, 0.7591, 0.8511], ["O", 0.7687, 0.6367, 0.4004], ["O", 0.3574, 0.8595, 0.8247], ["O", 0.4846, 0.5424, 0.3615], ["O", 0.1691, 0.5294, 0.5824], ["O", 0.5008, 0.3607, 0.8012], ["O", 0.9515, 0.2592, 0.6254], ["Ge", 0.3353, 0.4494, 0.3965], ["O", 0.0757, 0.6933, 0.3799], ["Ge", 0.7999, 0.1711, 0.3811], ["Ge", 0.7196, 0.5593, 0.4593], ["Ge", 0.9051, 0.369, 0.287], ["Ge", 0.3383, 0.9666, 0.4865], ["Ge", 0.4935, 0.9126, 0.3849], ["O", 0.1232, 0.0997, 0.307], ["Zr", 0.0667, 0.1164, 0.403], ["O", 0.6363, 0.6204, 0.7345], ["O", 0.8909, 0.7098, 0.4851], ["Zr", 0.5157, 0.9809, 0.71], ["O", 0.5793, 0.8218, 0.4058], ["O", 0.2816, 0.4358, 0.9037], ["Zr", 0.609, 0.2688, 0.319], ["Ge", 0.2631, 0.4437, 0.5837], ["O", 0.1742, 0.2916, 0.5474], ["O", 0.641, 0.9502, 0.8632], ["O", 0.9055, 0.1055, 0.3635], ["Ge", 0.0243, 0.9162, 0.293], ["O", 0.2786, 0.3956, 0.6442], ["O", 0.4426, 0.326, 0.7058], ["O", 0.9367, 0.347, 0.5236], ["O", 0.8994, 0.8127, 0.3369], ["O", 0.4785, 0.1128, 0.748], ["Zr", 0.8686, 0.1216, 0.6747], ["O", 0.6612, 0.6926, 0.4785], ["O", 0.0164, 0.1783, 0.7325], ["Ge", 0.4048, 0.22, 0.7587], ["O", 0.7436, 0.1768, 0.7166], ["O", 0.6718, 0.4675, 0.3078], ["O", 0.0802, 0.8267, 0.709], ["O", 0.1423, 0.9826, 0.3918], ["O", 0.327, 0.8133, 0.7007], ["O", 0.8414, 0.3303, 0.3508], ["Ge", 0.9098, 0.7672, 0.8211], ["O", 0.0551, 0.7435, 0.8115], ["Ge", 0.0201, 0.2422, 0.5143], ["O", 0.4917, 0.79, 0.5081], ["O", 0.4367, 0.5441, 0.5616], ["O", 0.3156, 0.3648, 0.2713], ["O", 0.7809, 0.1819, 0.4442], ["Ge", 0.2784, 0.1887, 0.2696], ["O", 0.2082, 0.3934, 0.803], ["O", 0.7029, 0.2171, 0.8176], ["O", 0.811, 0.4608, 0.4561], ["O", 0.6649, 0.9372, 0.6789], ["O", 0.0716, 0.2504, 0.4533], ["O", 0.1977, 0.1095, 0.665], ["O", 0.7032, 0.8022, 0.5731], ["Ge", 0.5256, 0.7271, 0.5643], ["O", 0.3523, 0.5573, 0.446], ["Zr", 0.677, 0.6353, 0.3327], ["O", 0.1809, 0.3903, 0.3604], ["O", 0.626, 0.0676, 0.3556], ["O", 0.2005, 0.8206, 0.6148], ["Ge", 0.7815, 0.3057, 0.7617], ["O", 0.9636, 0.3878, 0.7728], ["Ge", 0.3773, 0.8896, 0.6016], ["Ge", 0.7666, 0.1293, 0.854], ["O", 0.7548, 0.605, 0.8248], ["Ge", 0.7903, 0.3111, 0.4849], ["O", 0.1798, 0.8383, 0.9058], ["Zr", 0.969, 0.4535, 0.6071], ["Zr", 0.8479, 0.8827, 0.5174], ["O", 0.1654, 0.5911, 0.8636], ["O", 0.8894, 0.8699, 0.775], ["Zr", 0.7204, 0.8238, 0.7261], ["Zr", 0.1667, 0.7147, 0.3177], ["O", 0.5453, 0.2486, 0.3907], ["Ge", 0.5175, 0.7087, 0.4571], ["O", 0.7432, 0.4333, 0.7436], ["Zr", 0.9907, 0.798, 0.4109], ["O", 0.5818, 0.8755, 0.7659], ["O", 0.0272, 0.313, 0.2714], ["O", 0.7496, 0.3405, 0.614], ["O", 0.8899, 0.0749, 0.5309], ["O", 0.0063, 0.5486, 0.2829], ["O", 0.6319, 0.7311, 0.2799], ["Ge", 0.0261, 0.7526, 0.5336], ["Ge", 0.196, 0.4085, 0.2952], ["O", 0.2286, 0.1156, 0.7734], ["O", 0.008, 0.8906, 0.5555], ["Ge", 0.6507, 0.5026, 0.7746], ["O", 0.2746, 0.5941, 0.2845], ["Ge", 0.4475, 0.2623, 0.4372], ["Zr", 0.5716, 0.2178, 0.5866], ["O", 0.4409, 0.7754, 0.6086], ["O", 0.9448, 0.9166, 0.2357], ["O", 0.5414, 0.4248, 0.4675], ["O", 0.8921, 0.9437, 0.6835], ["O", 0.2309, 0.1263, 0.2095], ["O", 0.9351, 0.9483, 0.4453], ["O", 0.4222, 0.1785, 0.2877], ["Zr", 0.081, 0.0024, 0.7208], ["Ge", 0.2737, 0.5203, 0.8503], ["O", 0.0404, 0.5681, 0.6695], ["Ge", 0.5028, 0.8341, 0.8246], ["O", 0.3691, 0.8228, 0.3413], ["O", 0.6332, 0.2371, 0.5166], ["O", 0.9417, 0.8578, 0.8779], ["O", 0.3442, 0.1272, 0.4785], ["O", 0.9281, 0.1533, 0.8307], ["O", 0.7934, 0.1916, 0.9144], ["O", 0.4123, 0.9885, 0.5464], ["O", 0.4311, 0.9485, 0.4389], ["Ge", 0.338, 0.2768, 0.6525], ["O", 0.3072, 0.2789, 0.4088], ["H", 0.3765, 0.6414, 0.2883], ["H", 0.1294, 0.0655, 0.2075], ["H", 0.6797, 0.8177, 0.2617], ["H", 0.913, 0.8295, 0.2181], ["H", 0.3216, 0.377, 0.8963], ["H", 0.9318, 0.94, 0.8736], ["H", 0.1064, 0.8634, 0.9028], ["H", 0.853, 0.2924, 0.9161]]}, "structure_after_r2scan": {"lattice_angstrom": [[10.97, 0.0, 0.0], [-5.485, 9.5, 0.0], [0.0, 0.0, 27.1]], "sites_fractional": [["W", 0.1482, 0.6513, 0.0664], ["S", 0.8151, 0.3193, 0.0097], ["S", 0.8151, 0.3182, 0.1249], ["W", 0.3152, 0.9843, 0.0659], ["S", 0.981, 0.6497, 0.0081], ["S", 0.982, 0.6524, 0.1243], ["W", 0.1481, 0.151, 0.0659], ["S", 0.8135, 0.8178, 0.0081], ["S", 0.815, 0.8173, 0.1238], ["W", 0.3149, 0.485, 0.0659], ["S", 0.9813, 0.1517, 0.0084], ["S", 0.9823, 0.151, 0.1244], ["W", 0.4818, 0.8178, 0.0667], ["S", 0.1474, 0.4846, 0.0085], ["S", 0.149, 0.4851, 0.1244], ["W", 0.4816, 0.3177, 0.0664], ["S", 0.1483, 0.9845, 0.0077], ["S", 0.1466, 0.9819, 0.1227], ["W", 0.6475, 0.6508, 0.0663], ["S", 0.3154, 0.3179, 0.0083], ["S", 0.3147, 0.3187, 0.1236], ["W", 0.8149, 0.9849, 0.0664], ["S", 0.4816, 0.6518, 0.0082], ["S", 0.4811, 0.6505, 0.1243], ["W", 0.6481, 0.1511, 0.0668], ["S", 0.3157, 0.8172, 0.0085], ["S", 0.3148, 0.8182, 0.1243], ["W", 0.8149, 0.4852, 0.0669], ["S", 0.4825, 0.1514, 0.0083], ["S", 0.4805, 0.1506, 0.1244], ["W", 0.9808, 0.8169, 0.0653], ["S", 0.6485, 0.4844, 0.0086], ["S", 0.6475, 0.4845, 0.1245], ["W", 0.9819, 0.3181, 0.0668], ["S", 0.6479, 0.9846, 0.0088], ["S", 0.6486, 0.9845, 0.1247], ["O", 0.7435, 0.2769, 0.2632], ["O", 0.1616, 0.8282, 0.4864], ["O", 0.9594, 0.6023, 0.5635], ["Ge", 0.1544, 0.7449, 0.6741], ["O", 0.4347, 0.2779, 0.5996], ["Ge", 0.0314, 0.2737, 0.7843], ["O", 0.4429, 0.6506, 0.8329], ["O", 0.4946, 0.043, 0.6346], ["O", 0.142, 0.8681, 0.2811], ["Ge", 0.1858, 0.7549, 0.8481], ["O", 0.7784, 0.6425, 0.3996], ["O", 0.3542, 0.8545, 0.8205], ["O", 0.4957, 0.5568, 0.3626], ["O", 0.1704, 0.5327, 0.5808], ["O", 0.5006, 0.3588, 0.7984], ["O", 0.9536, 0.2619, 0.6239], ["Ge", 0.3411, 0.4614, 0.3947], ["O", 0.0857, 0.7035, 0.3787], ["Ge", 0.8056, 0.1767, 0.3802], ["Ge", 0.7231, 0.5658, 0.4581], ["Ge", 0.9103, 0.3758, 0.287], ["Ge", 0.3364, 0.9731, 0.4841], ["Ge", 0.4956, 0.9219, 0.3826], ["O", 0.1298, 0.1094, 0.3114], ["Zr", 0.0725, 0.1202, 0.4018], ["O", 0.638, 0.6184, 0.7316], ["O", 0.8908, 0.7136, 0.4857], ["Zr", 0.5165, 0.9795, 0.7079], ["O", 0.5835, 0.8346, 0.4044], ["O", 0.2769, 0.4386, 0.9041], ["Zr", 0.6136, 0.2751, 0.3191], ["Ge", 0.2643, 0.4468, 0.5815], ["O", 0.174, 0.294, 0.5459], ["O", 0.6362, 0.9429, 0.861], ["O", 0.9092, 0.1086, 0.3629], ["Ge", 0.0259, 0.9281, 0.2933], ["O", 0.2816, 0.3989, 0.6419], ["O", 0.4415, 0.3238, 0.703], ["O", 0.9369, 0.3498, 0.5222], ["O", 0.9085, 0.8249, 0.3392], ["O", 0.4795, 0.113, 0.7449], ["Zr", 0.8692, 0.1213, 0.6727], ["O", 0.6647, 0.7015, 0.4754], ["O", 0.0145, 0.1757, 0.731], ["Ge", 0.4043, 0.2186, 0.7561], ["O", 0.7434, 0.1744, 0.7148], ["O", 0.6772, 0.4738, 0.3083], ["O", 0.0787, 0.8257, 0.7061], ["O", 0.1536, 0.99, 0.3948], ["O", 0.3271, 0.8132, 0.6975], ["O", 0.851, 0.338, 0.3512], ["Ge", 0.909, 0.7664, 0.819], ["O", 0.0529, 0.7414, 0.8084], ["Ge", 0.0211, 0.2459, 0.5121], ["O", 0.4965, 0.7987, 0.5066], ["O", 0.4375, 0.5482, 0.5591], ["O", 0.3233, 0.3751, 0.274], ["O", 0.7816, 0.1849, 0.443], ["Ge", 0.2824, 0.1979, 0.2724], ["O", 0.2051, 0.3844, 0.8026], ["O", 0.6979, 0.2089, 0.8158], ["O", 0.8139, 0.4665, 0.4563], ["O", 0.6649, 0.9372, 0.6762], ["O", 0.0742, 0.256, 0.4513], ["O", 0.1947, 0.11, 0.6625], ["O", 0.7041, 0.8048, 0.5716], ["Ge", 0.5269, 0.731, 0.5622], ["O", 0.3557, 0.5677, 0.4447], ["Zr", 0.687, 0.6445, 0.3326], ["O", 0.1894, 0.4126, 0.3587], ["O", 0.6309, 0.0768, 0.3544], ["O", 0.1995, 0.8215, 0.6125], ["Ge", 0.7791, 0.3011, 0.7609], ["O", 0.9611, 0.3829, 0.7719], ["Ge", 0.3763, 0.8917, 0.599], ["Ge", 0.7619, 0.1224, 0.8531], ["O", 0.7536, 0.6041, 0.8224], ["Ge", 0.7906, 0.3144, 0.4833], ["O", 0.1823, 0.8326, 0.9035], ["Zr", 0.9691, 0.4537, 0.6052], ["Zr", 0.8488, 0.8874, 0.5157], ["O", 0.161, 0.5857, 0.8587], ["O", 0.8882, 0.868, 0.7722], ["Zr", 0.7193, 0.8212, 0.7237], ["Zr", 0.1712, 0.7256, 0.3152], ["O", 0.5511, 0.2542, 0.3918], ["Ge", 0.5209, 0.7185, 0.4549], ["O", 0.7428, 0.4297, 0.742], ["Zr", 0.0003, 0.8037, 0.4119], ["O", 0.5803, 0.8717, 0.7634], ["O", 0.0325, 0.3206, 0.2707], ["O", 0.7498, 0.3412, 0.6123], ["O", 0.8893, 0.0792, 0.5288], ["O", 0.0093, 0.5554, 0.2833], ["O", 0.6541, 0.7442, 0.2781], ["Ge", 0.0262, 0.7573, 0.5339], ["Ge", 0.2019, 0.4217, 0.2935], ["O", 0.2283, 0.1128, 0.7708], ["O", 0.0082, 0.8959, 0.5551], ["Ge", 0.651, 0.5009, 0.7723], ["O", 0.2784, 0.6052, 0.2795], ["Ge", 0.4501, 0.271, 0.4361], ["Zr", 0.5718, 0.219, 0.5847], ["O", 0.4416, 0.779, 0.6062], ["O", 0.9442, 0.9419, 0.2391], ["O", 0.5445, 0.4334, 0.4665], ["O", 0.8915, 0.9427, 0.6812], ["O", 0.2324, 0.1308, 0.2133], ["O", 0.9406, 0.9536, 0.4446], ["O", 0.4251, 0.1854, 0.2901], ["Zr", 0.0799, 0.0015, 0.7187], ["Ge", 0.2712, 0.5156, 0.8487], ["O", 0.0406, 0.5674, 0.6678], ["Ge", 0.4989, 0.8282, 0.8222], ["O", 0.3758, 0.8325, 0.3375], ["O", 0.6325, 0.2377, 0.5146], ["O", 0.9431, 0.8582, 0.8751], ["O", 0.3467, 0.136, 0.4776], ["O", 0.9223, 0.1453, 0.8287], ["O", 0.7877, 0.1809, 0.9137], ["O", 0.4098, 0.9908, 0.544], ["O", 0.4224, 0.9465, 0.4362], ["Ge", 0.3364, 0.2765, 0.65], ["O", 0.3119, 0.2895, 0.4065], ["H", 0.3805, 0.6544, 0.283], ["H", 0.1311, 0.0869, 0.209], ["H", 0.6977, 0.8374, 0.2643], ["H", 0.9009, 0.857, 0.2193], ["H", 0.3174, 0.3787, 0.9004], ["H", 0.9347, 0.9415, 0.8717], ["H", 0.1099, 0.8592, 0.9028], ["H", 0.8543, 0.2801, 0.9171]]}, "definitions": "The barrier for holes is the channel's valence edge less the insulator's, and that for electrons is the insulator's conduction edge less the channel's. By our own rule, the glass's valence edge passes over one filled level for every 20 anions, which in oxides usually puts it 0.2 to 0.7 eV under the highest, and with nitrogen can put it further. Its conduction edge passes over up to as many empty levels that are spread over fewer than ten atoms.", "run_times": ["r²SCAN and HSE06 on the channel in our DFT code, 2 runs (3 to 12 atoms): 22 to 28 s each on 16 vCPUs (AMD EPYC, Intel Xeon).", "melt, quench and vibrations of the glass with PET-MAD, 6 runs (111 atoms): 2,036 to 2,471 s each on 4 vCPUs (AMD EPYC).", "r²SCAN relaxation of the glass in our DFT code, 6 runs (111 atoms): 193 to 718 s each on 16 vCPUs (AMD EPYC, Intel Xeon).", "levels of the glass in our DFT code, once with HSE06 and twice with dielectric-dependent PBE0, 6 runs (111 atoms): 294 to 1,999 s each on 16 vCPUs (AMD EPYC, Intel Xeon).", "melt and quench of the film with PET-MAD, 16 runs (132 atoms): 1,070 to 3,386 s each on 4 vCPUs (AMD EPYC, Intel Xeon).", "relaxation of the sheet on the film with PET-MAD and D3, 16 runs (168 atoms): 428 to 633 s each on 4 vCPUs (AMD EPYC).", "r²SCAN+rVV10 relaxation of the stack in our DFT code, 16 runs (168 atoms): 68 to 297 s each on 16 vCPUs (AMD EPYC, Intel Xeon)."]}